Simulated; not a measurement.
{"formula": "CeTh3N4", "space_group": "Cmmm", "property": "electric field gradients and quadrupole couplings", "method": {"name": "r²SCAN", "program": "dft", "known_error": "In our tests on 74 crystals, none a known magnet or with a U, 83 quadrupole couplings lay typically 10% from the measured ones, but small ones can be far off, and in four salts with nearly degenerate d orbitals Fe's Mössbauer splittings were mostly 1.6 to 3 times too large."}, "notes": ["The gradients are for atoms at rest. Vzz is the tensor's principal value of largest size. A coupling is the size of eQVzz/h, for the isotope's tabulated quadrupole moment Q (Stone, IAEA, INDC(NDS)-0833, 2021). A site's number counts its element's sites in the structure's order.", "Spin–orbit coupling is left out, which can move the gradients at and beside Ce and Th. In our tests it moved some heavy elements' by next to nothing, and Bi's in Bi₂Se₃ by over half.", "We haven't compared a gradient at Th1 and Th2 with measurement, so the known error doesn't cover it.", "The gradients are those of the magnetic state, whose order, uneven filling of the orbitals or slight distortion can give a site a gradient or an asymmetry that the structure's symmetry forbids. Where it makes a site's atoms differ, the largest is given. An NQR line leaves out the hyperfine field of that order, which would split it.", "The remaining notes are on the crystal's structure and ground state.", "r²SCAN leaves the 4f electron of trivalent Ce at the Fermi level, which can make an insulator a metal. A partly filled 4f shell has several states in r²SCAN, and a calculation can end in one that is up to 0.1 eV per atom above the lowest.", "r²SCAN can give a metal moments that are too large, or that the real one lacks, and can choose the wrong order."], "caution": "Some of these results are doubtful; see the notes after them.", "values": {"sites": {"Ce": {"Vzz_1e21_V_per_m2": null}, "Th1": {"Vzz_1e21_V_per_m2": -3.86, "asymmetry": 0.52, "isotope": "229Th", "quadrupole_coupling_size_MHz": 290, "highest_NQR_line_MHz": 83.1}, "Th2": {"Vzz_1e21_V_per_m2": 3.9, "asymmetry": 0.98, "isotope": "229Th", "quadrupole_coupling_size_MHz": 293, "highest_NQR_line_MHz": 77.8}, "N1": {"Vzz_1e21_V_per_m2": -0.14, "asymmetry": 0.55, "Vzz_axis": "along b (towards a neighbouring Th)", "isotope": "14N", "quadrupole_coupling_size_MHz": 0.071, "highest_NQR_line_MHz": 0.063}, "N2": {"Vzz_1e21_V_per_m2": 0.09, "asymmetry": 0.13, "Vzz_axis": "along b (along its bonds to Ce and Th)", "isotope": "14N", "quadrupole_coupling_size_MHz": 0.046, "highest_NQR_line_MHz": 0.036}}}, "structure": {"cell": {"a": 7.287, "b": 10.312, "c": 3.652}, "sites": [["Ce", "2a", 0, 0, 0], ["Th", "2b", 0.5, 0, 0], ["Th", "4f", 0.25, 0.25, 0.5], ["N", "4h", 0.2554, 0, 0.5], ["N", "4i", 0, 0.2524, 0]], "relaxed_in": "r²SCAN", "starting_structure": "a calculated one from the Alexandria database"}, "ground_state": {"method": "r²SCAN", "program": "dft", "energy_above_hull_meV_per_atom": 1, "magnetic_order": "antiferromagnetic"}, "notes_on_the_results": {"notes": ["In 10²¹ V/m², Vzz comes out as −1.07 (asymmetry 0.97) at Ce. That isn't given as a value, since the f shell may be partly filled, and this calculation can't be relied on for which of its orbitals are filled.", "By Löwdin's projections, N1's p orbital along the axis of Vzz holds 1.37 electrons, and the two across it 1.36 each on average; N2's p orbital along the axis of Vzz holds 1.37 electrons, and the two across it 1.37 each on average. These counts move charge from anions to cations, so they compare only between sites with like neighbours, and to about 0.03 electron. In our tests an imbalance of under 0.2 electron followed the gradient poorly.", "At Th1 and Th2, a coarser mesh of k-points may change the gradient by up to a quarter, or by 0.04 × 10²¹ V/m² where it is small.", "Where the asymmetry is near 1, Vzz's sign and axis say little."]}, "run_times": {"this_property": ["r²SCAN single point with electric field gradients, 2 runs (16 atoms, spin-polarised): 46 s (7×7×7 k-mesh) and 91 s (9×9×9 k-mesh) on 16 vCPUs (Intel Xeon).", "r²SCAN single point (16 atoms, 7×7×7 k-mesh, spin-polarised): 64 s on 16 vCPUs (Intel Xeon).", "Together these used 54 vCPU-minutes."]}}